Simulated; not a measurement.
{"formula": "SrNi(PO4)2", "space_group": "C2/m", "property": "magnetic ground state among collinear orders", "method": {"name": "r²SCAN+U (U = 2.4 eV on Ni)", "program": "dft", "known_error": "On oxides and halides with a U in our tests, it told rightly whether a magnet has a net moment or is an antiferromagnet in 158 of 184, missed measured ordered moments by 0.3 μB on average, and gave an order to 10 of 11 that really have none. Its competing phases and elements may have used any of our builds. Put on one zero, their energies agreed within 0.13 meV per atom in nine of ten, but about one magnetic run in fifty ended in another state."}, "notes": ["In a compound of low-spin Fe, Co or Ni without moments, the gap in r²SCAN+U can be too wide as well as too narrow."], "values": {"magnetic_order": "none", "kind_of_order_is_decided_in_this_method": true, "net_moment_μB_per_formula_unit": 0.0}, "structure": {"cell": {"a": 7.732, "b": 5.091, "c": 7.264, "beta": 94.49}, "sites": [["Sr", "2a", 0, 0, 0], ["Ni", "2c", 0, 0, 0.5], ["P", "4i", 0.3699, 0, 0.6989], ["O", "4i", 0.2366, 0, 0.5337], ["O", "4i", 0.3111, 0, 0.8927], ["O", "8j", 0.0118, 0.2512, 0.3124]], "relaxed_in": "r²SCAN+U (U = 2.4 eV on Ni)", "starting_structure": "a calculated one from the Alexandria database"}, "ground_state": {"method": "r²SCAN+U", "program": "dft", "energy_above_hull_meV_per_atom": 136}, "notes_on_the_results": {"notes": ["No lower state came from starting with parallel spins."]}}